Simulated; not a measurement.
{"formula": "Cs2CeSnS4", "space_group": "P2/m", "property": "orbital make-up of the electronic states", "method": {"name": "r²SCAN+rVV10, with Löwdin's projections of the states", "program": "our DFT code", "known_error": "In our tests on 61 crystals, our DFT code and VASP agreed within 0.05 eV on a centre and 1 point on a share nine times in ten, but another choice of orbitals often changes a share by 10 to 60% of itself, and typically moves a centre by 0.1 eV, or by 0.3 for an early metal's d and 0.7 for a metal's p."}, "notes": ["Our DFT code projects the states on free atoms' orbitals, made orthogonal by Löwdin's method, and our own script averages over energy, so counts and shares are approximate.", "A shell's centre is the mean energy of the middle 80% of its filled states, over all its element's atoms, and its marks are the means around their 10% and 90% points. Its count includes its share of the bonds, so a formally empty shell has one too.", "Energies are from the valence-band top, and states are counted down to −12 eV, or −17 for Cs 5p, Ce 5d, Sn 5s, Sn 5p and S 3p. A shell may have gaps between its marks, so its centre is a mean and needn't be a level. Weight in a distant band can pull a mark far out, and the centre too.", "The shares of the highest filled and the lowest empty state are means over any states that are degenerate with them. Those within 0.3 eV can differ, since a flatter band nearby can outweigh that state.", "The rest of the states lies in shells that aren't named, such as most elements' outer s, or in no orbital, as between the atoms. Most metals' empty p shells aren't projected on, so their neighbours' counts and shares take in part of that weight.", "The empty d shell of Cs isn't projected on, so the other atoms' shares take in part of that weight.", "The d shell of Ce is wide enough to take in part of the neighbours' states, so its weight in the filled states can be too high.", "These states are calculated without spin–orbit coupling, which would split Ce 4f, Cs 5p and Sn 5p, and could mix or swap the make-up of the band edges.", "The remaining notes are on the crystal's structure and ground state.", "r²SCAN leaves the 4f electron of trivalent Ce at the Fermi level, which can make an insulator a metal. A partly filled 4f shell has several states in r²SCAN, and a calculation can end in one that is up to 0.1 eV per atom above the lowest.", "The ground state's two gaps alone don't show whether spin–orbit coupling has inverted the bands.", "With spin–orbit coupling a gap in r²SCAN+rVV10 is usually too narrow, unless the bands are inverted, so it needn't be nearer the real one than the gap without."], "caution": "The crystal's structure or ground state is in some doubt; see the notes after the results.", "values": {"filled_shells": {"Cs 5p": {"electrons_per_atom": 6.0, "centre_eV": -9.03, "lower_mark_eV": -9.6, "upper_mark_eV": -8.6}, "Ce 5d": {"electrons_per_atom": 2.1, "centre_eV": null, "lower_mark_eV": null, "upper_mark_eV": -1.2}, "Ce 4f": {"electrons_per_atom": 1.0, "centre_eV": -1.37, "lower_mark_eV": -2.4, "upper_mark_eV": -0.2}, "Sn 5s": {"electrons_per_atom": 1.9, "centre_eV": -5.05, "lower_mark_eV": -8.5, "upper_mark_eV": -0.2}, "Sn 5p": {"electrons_per_atom": 1.6, "centre_eV": null, "lower_mark_eV": null, "upper_mark_eV": -2.3}, "S 3p": {"electrons_per_atom": 4.8, "centre_eV": -2.39, "lower_mark_eV": -4.0, "upper_mark_eV": -1.4}}, "shares_within_0.3_eV_of_the_valence_band_top_percent": {"S 3p": 43, "Sn 5s": 24, "Ce 4f": 21, "Ce 5d": 7, "the rest": 4}, "shares_within_0.3_eV_of_the_conduction_band_bottom_percent": {"Ce 4f": 97, "S 3p": 2, "Ce 5d": 1, "the rest": 1}, "shares_of_the_highest_filled_state_percent": {"Ce 4f": 39, "S 3p": 37, "Sn 5s": 21, "the rest": 4}, "shares_of_the_lowest_empty_state_percent": {"Ce 4f": 99, "the rest": 1}}, "structure": {"cell": {"a": 7.314, "b": 4.178, "c": 8.239, "beta": 106.52}, "sites": [["Cs", "1a", 0, 0, 0], ["Cs", "1e", 0.5, 0.5, 0], ["Ce", "1f", 0, 0.5, 0.5], ["Sn", "1g", 0.5, 0, 0.5], ["S", "2m", 0.2178, 0, 0.6826], ["S", "2n", 0.2544, 0.5, 0.3166]], "relaxed_in": "r²SCAN+rVV10", "starting_structure": "a calculated one from the Alexandria database"}, "ground_state": {"method": "r²SCAN+rVV10", "program": "our DFT code", "energy_above_hull_meV_per_atom": 83, "magnetic_order": "none"}, "notes_on_the_results": {"notes": ["Part of Ce 5d lies far down, among the s bands, which pull its lower mark down to −12.4 eV, and can pull its centre too, which comes out at −4.05 eV, so neither is given as a value.", "Part of Sn 5p lies far down, among the s bands, which pull its lower mark down to −12.2 eV, and can pull its centre too, which comes out at −4.35 eV, so neither is given as a value.", "The highest energy at which Cs 5p holds most of the states is −8.54 eV, and the next band begins 1.65 eV above that.", "The remaining notes are on the crystal's structure and ground state.", "In r²SCAN+rVV10, a gap as narrow as this crystal's is often half the real one, or less.", "Its Ce comes out tetravalent, with no moment, which is doubtful in a compound without N, O, F or Cl: in our tests Ce was trivalent in all 30 such compounds that had a gap and a measured structure, though most of their formulas ask for that. So the real crystal, if it exists, may have moments on Ce, and then a narrower gap or none, whatever the method's usual error."]}, "run_times": {"this_property": ["Our DFT code, r²SCAN+rVV10 single point with density of states (8 atoms, 112 k-points, 728-point k-mesh for the density of states): 38 s on 16 vCPUs (Intel Xeon)."]}}